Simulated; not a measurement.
{"material": "amorphous As₅S₇₆Se₁₉", "family": "infrared chalcogenide glasses", "design": {"base": "S", "second": "As", "second_percent": 5, "third": "Se", "third_percent": 19, "fourth": null, "fourth_percent": 0}, "nominal_atomic_percent": {"As": 5.0, "S": 76.0, "Se": 19.0}, "method": "One cell of this glass, which learned potentials quenched from the melt and DFT then relaxed. One cell's values scatter about the glass's. The melts were cooled under a load, which was chosen to bring six trial glasses near their measured densities. So fast a quench leaves more disorder than a real glass has, and the composition may really crystallise or unmix. VASP then calculated the cells in r²SCAN+rVV10 at one k-point, without spin. A cell counts as relaxed if no force is over 0.15 eV/Å. A learned potential proposes how the ions follow a strain or a field, and directions in which it slides are pinned. That can leave one cell's modulus a fifth too high. The moduli are Voigt's averages, an upper bound. Neighbours are counted within 0.4 Å of the sum of their covalent radii but not across four-membered rings, and their means are over the atoms. The mean bond length averages each kind of bond's median. The formation energy is from the elements' crystals and molecules, whose runs had their own cutoff and k-meshes, with no correction. The electrons' responses are plain r²SCAN's. The spectrum is of independent electrons on a finer mesh, with the empty bands raised by HSE06's shift. Tauc's line is fitted where α is 100,000 to 400,000 per cm. The index is at 1550 nm, from that spectrum alone. The index leaves out the defects' absorption, below the Tauc gap or under 0.25 eV in r²SCAN. A nearly gapless cell's index can be a fifth from the others'.", "check_against_measurements": {"summary": "Against measurements on chalcogenide films and glasses, this method's mean error, and its root-mean-square error in a change, were: density 3% low and 4% (32 cases, and 1 with no value); Young's modulus 14% low and 20% (32 cases); index 7% high and 11% (18 cases); dielectric constant κ 4% high and 24% (8 cases, and 2 with no value); Tauc gap 22% low and 29% (27 cases). Over amorphous materials of all sorts, they were 1% high and 2% for 50 bond lengths, and 1% high and 13% for 53 coordination numbers. Between like materials the Tauc gap did no better than predicting no change. There were too few cases to judge dielectric constant κ. No formation energy or thermal conductivity was compared.", "properties": {"density": {"bar": "met", "least_change_taken_as_resolved": "10%"}, "Young's modulus": {"bar": "missed, with an error in a change of 20%, against a bar of 13% and 44% for predicting no change", "least_change_taken_as_resolved": "22%"}, "refractive index": {"bar": "missed, with an error in a change of 11%, against a bar of 3.5% and 22% for predicting no change", "least_change_taken_as_resolved": "13%"}, "mean bond length": {"bar": "missed, with an error in a change of 2.7% among films, against a bar of 2% and 22% for predicting no change", "least_change_taken_as_resolved": "4%"}, "mean coordination number": {"bar": "missed, with an error in a change of 13% (15% among films), against a bar of 10% and 69% for predicting no change", "least_change_taken_as_resolved": "17%"}}, "failed": {"Tauc gap, between like materials": "an error in a change of 29%, against a bar of 9% and 24% for predicting no change"}}, "atoms_in_the_cell": {"As": 6, "S": 77, "Se": 19}, "density_g_per_cm3": 2.566, "youngs_modulus_gpa": 9.4, "mean_coordination": 2.059, "mean_bond_length_angstrom": 2.149, "formation_energy_ev_per_atom": 0.065, "static_dielectric_constant": 5.22, "refractive_index": 2.171, "bulk_modulus_gpa": 9.109, "shear_modulus_gpa": 3.539, "electronic_dielectric_constant": 4.822, "hse06_gap_between_levels_at_gamma_ev": 2.631, "failures": [], "structure_from_the_learned_potential": {"cubic_cell_side_angstrom": 14.148, "positions_angstrom": {"As": [[11.555, 6.238, 12.08], [3.625, 7.747, 4.732], [13.891, 5.539, 4.898], [5.247, 1.706, 6.583], [0.244, 8.697, 10.794], [1.536, 9.965, 13.691]], "S": [[3.794, 12.449, 8.98], [12.286, 10.971, 0.262], [5.18, 7.878, 8.839], [5.726, 2.829, 13.198], [1.91, 3.557, 9.122], [5.21, 11.203, 9.794], [13.844, 13.955, 5.128], [12.308, 0.627, 6.517], [8.203, 5.645, 5.907], [9.124, 2.069, 12.582], [10.877, 9.423, 10.657], [2.379, 4.992, 1.857], [9.031, 13.984, 8.026], [8.285, 13.216, 2.207], [1.541, 5.212, 14.119], [5.617, 4.865, 1.566], [6.759, 6.609, 8.725], [12.312, 1.466, 1.324], [10.384, 13.196, 12.902], [11.573, 5.56, 4.918], [4.808, 5.722, 11.701], [6.887, 8.221, 12.268], [9.63, 8.402, 9.332], [13.479, 12.588, 0.619], [12.251, 13.741, 1.96], [3.858, 11.515, 1.007], [5.235, 7.267, 12.998], [12.536, 5.19, 0.935], [0.591, 8.684, 8.552], [8.006, 4.516, 4.289], [3.501, 9.315, 6.379], [9.038, 1.096, 2.915], [1.036, 2.024, 13.206], [9.578, 5.529, 11.21], [9.012, 9.68, 7.923], [7.997, 0.08, 6.297], [4.001, 6.205, 1.866], [7.235, 13.614, 0.661], [4.826, 1.964, 8.802], [6.907, 9.677, 1.912], [8.102, 2.34, 1.694], [7.292, 9.139, 3.864], [3.028, 2.785, 4.248], [2.202, 3.722, 12.903], [6.29, 4.296, 11.868], [13.711, 13.602, 11.193], [5.231, 0.298, 1.678], [3.899, 3.804, 8.78], [4.639, 12.191, 4.076], [8.609, 9.552, 0.805], [3.344, 9.539, 0.879], [9.433, 12.356, 11.16], [14.099, 7.786, 5.182], [13.717, 10.821, 6.283], [10.83, 0.907, 12.321], [6.05, 13.733, 6.793], [5.584, 14.123, 3.553], [9.335, 3.096, 0.182], [14.12, 2.319, 2.263], [1.24, 0.829, 2.232], [0.571, 6.484, 10.999], [12.232, 4.37, 13.26], [12.542, 13.839, 8.21], [5.353, 9.221, 7.234], [13.532, 4.907, 7.061], [10.554, 5.58, 1.622], [10.555, 2.784, 9.187], [9.99, 10.929, 5.179], [13.047, 9.433, 1.415], [0.051, 8.319, 0.106], [1.984, 11.783, 9.585], [4.086, 4.316, 4.964], [10.196, 9.213, 6.208], [3.081, 12.167, 2.811], [9.449, 10.43, 11.77], [2.077, 0.742, 0.174], [13.306, 10.19, 8.113]], "Se": [[7.286, 5.84, 2.539], [4.652, 1.267, 12.098], [10.992, 6.919, 3.284], [2.458, 8.946, 11.736], [3.013, 1.173, 5.867], [9.884, 4.846, 9.098], [0.918, 12.682, 6.306], [5.519, 11.921, 11.875], [8.478, 7.674, 13.722], [7.755, 11.021, 4.893], [6.41, 5.061, 7.21], [8.653, 1.551, 9.353], [12.813, 5.791, 10.102], [2.83, 5.869, 6.037], [1.589, 12.805, 11.548], [0.74, 3.16, 7.247], [1.497, 8.394, 3.752], [13.932, 0.948, 9.602], [6.472, 13.997, 11.461]]}}, "structure_relaxed_by_dft": {"cubic_cell_side_angstrom": 14.193, "positions_angstrom": {"As": [[11.426, 6.502, 11.913], [3.592, 7.853, 4.57], [13.848, 5.63, 4.875], [5.446, 1.893, 6.493], [0.377, 8.557, 10.653], [1.603, 9.722, 13.591]], "S": [[4.238, 12.458, 8.572], [12.307, 10.653, 0.349], [4.978, 8.158, 8.716], [5.485, 2.761, 13.245], [1.823, 3.237, 9.035], [5.948, 11.612, 9.387], [13.99, 0.048, 5.834], [12.201, 0.307, 7.136], [7.952, 6.104, 5.88], [9.152, 2.031, 12.996], [10.66, 9.665, 10.393], [2.033, 4.818, 1.678], [8.915, 14.181, 8.481], [8.263, 13.391, 2.665], [1.31, 4.991, 13.944], [5.343, 4.736, 1.594], [6.637, 7.001, 8.835], [11.924, 14.038, 2.774], [10.74, 13.299, 13.175], [11.554, 5.735, 5.017], [4.829, 5.642, 11.748], [6.775, 8.238, 12.375], [9.599, 9.638, 8.649], [13.691, 12.125, 0.77], [13.387, 12.69, 2.747], [3.841, 11.373, 0.854], [5.233, 7.116, 13.115], [12.354, 5.405, 0.796], [0.839, 8.488, 8.443], [7.857, 4.873, 4.324], [3.569, 9.568, 6.096], [8.897, 1.247, 3.279], [0.62, 1.813, 13.325], [9.414, 5.915, 10.99], [10.468, 11.155, 7.526], [8.298, 0.309, 6.554], [3.662, 6.014, 1.788], [7.592, 13.548, 0.858], [4.891, 1.988, 8.721], [6.856, 9.646, 1.909], [7.996, 2.412, 1.945], [7.256, 8.888, 3.778], [3.377, 3.107, 4.181], [1.9, 3.364, 12.856], [6.244, 4.158, 11.948], [0.123, 12.855, 11.387], [5.429, 0.041, 1.134], [3.812, 3.727, 8.784], [4.544, 12.494, 3.795], [8.551, 9.557, 0.782], [3.341, 9.379, 0.838], [9.554, 12.646, 11.508], [14.183, 7.882, 5.094], [0.352, 10.959, 6.351], [10.948, 1.04, 12.672], [6.311, 13.984, 6.466], [5.223, 0.211, 3.067], [9.346, 3.105, 0.532], [12.918, 1.771, 2.259], [0.664, 1.522, 2.452], [0.428, 6.324, 10.902], [11.822, 4.629, 13.207], [12.517, 13.447, 8.74], [5.36, 9.319, 6.995], [13.65, 4.987, 7.057], [10.466, 5.844, 1.717], [10.486, 2.915, 9.555], [9.934, 11.085, 4.398], [13.042, 8.952, 1.186], [0.1, 8.05, 14.0], [2.735, 11.407, 9.406], [4.292, 4.623, 5.117], [11.109, 10.191, 5.826], [2.983, 12.174, 2.568], [9.384, 10.652, 11.717], [1.449, 0.72, 0.616], [13.687, 9.969, 7.867]], "Se": [[6.978, 5.874, 2.43], [4.418, 1.243, 12.073], [11.022, 7.119, 3.382], [2.56, 8.614, 11.685], [3.239, 1.43, 5.688], [9.856, 4.946, 9.053], [1.095, 13.018, 6.996], [5.73, 11.905, 11.55], [8.448, 7.702, 13.748], [7.851, 10.67, 4.946], [6.456, 5.33, 7.437], [8.573, 1.751, 9.734], [12.675, 5.844, 9.962], [2.844, 6.087, 6.016], [2.297, 12.578, 11.301], [0.615, 3.095, 7.19], [1.444, 8.394, 3.535], [13.672, 0.47, 10.332], [6.422, 14.091, 11.916]]}}, "run_times": ["melt and quench on a learned NEP in LAMMPS, and an anneal on PET-MAD-S 1.6, 6 runs (98 to 102 atoms): 824 to 909 s each on 4 vCPUs (Intel Xeon).", "r²SCAN+rVV10 relaxation in VASP, 6 runs (98 to 102 atoms): 722 to 7,312 s each on 16 vCPUs (AMD EPYC).", "r²SCAN response to a field in VASP, 4 runs (98 to 102 atoms): 1,031 to 2,637 s each on 16 vCPUs (AMD EPYC, Intel Xeon).", "r²SCAN+rVV10 force constants in VASP, 4 runs (98 to 102 atoms): 616 to 711 s each on 16 vCPUs (AMD EPYC).", "r²SCAN+rVV10 elastic constants in VASP, 5 runs (98 to 102 atoms): 942 to 2,090 s each on 16 vCPUs (AMD EPYC, Intel Xeon).", "HSE06 levels in VASP, 4 runs (98 to 102 atoms): 188 to 350 s each on 16 vCPUs (AMD EPYC, Intel Xeon).", "r²SCAN optical spectrum in VASP, 4 runs (98 to 102 atoms): 654 to 894 s each on 16 vCPUs (AMD EPYC).", "r²SCAN+rVV10 elastic constants in VASP, with no result: 1,696 s on 16 vCPUs (AMD EPYC)."]}